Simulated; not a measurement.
{"formula": "Sc2SnS4", "space_group": "Cmcm", "property": "lattice thermal conductivity", "of": {"temperature_K": 300}, "method": {"name": "harmonic phonons by finite displacements in r²SCAN", "program": "Our DFT code for the forces and phonopy 4.13 for the interpolation, with our own scripts for the force constants and sums", "known_error": "In our tests of r²SCAN, 11 of 136 crystals with a measured structure had an imaginary mode, and in 7 crystals whose lowest mode was at 20i to 73i cm⁻¹, VASP's lay within 9 cm⁻¹ of it."}, "notes": ["The values leave out spin–orbit coupling."], "caution": "Some of these results are doubtful; see the notes after them.", "values": {"conductivity_W_per_m_K": null}, "structure": {"cell": {"a": 3.758, "b": 12.43, "c": 12.878}, "sites": [["Sc", "8f", 0, 0.361, 0.0625], ["Sn", "4c", 0, 0.0921, 0.25], ["S", "4a", 0, 0, 0], ["S", "4c", 0, 0.4396, 0.25], ["S", "8f", 0, 0.2665, 0.6121]], "relaxed_in": "r²SCAN", "starting_structure": "a calculated one from the Alexandria database"}, "ground_state": {"method": "r²SCAN", "program": "our DFT code", "energy_above_hull_meV_per_atom": 39, "magnetic_order": "none"}, "notes_on_the_results": {"notes": ["No conductivity was calculated, since the Boltzmann equation needs every phonon to be real.", "There are imaginary modes at 6 of the 6 wavevectors that were calculated. The lowest calculated mode is 68i cm⁻¹ at Γ. It has 49% of its kinetic energy on S, 41% on Sn and 10% on Sc. S moves furthest. So the crystal would distort at 0 K, unless zero-point motion prevents it. Heat can make such a structure stable, which harmonic phonons can't show.", "The remaining notes are on the crystal's structure and ground state.", "At its size, the gap in r²SCAN is typically 20 to 40% too narrow, by our tests, and can be under half the real one."]}, "run_times": {"this_property": ["Our DFT code, r²SCAN single point (14 atoms, 192 k-points): 28 s on 4 vCPUs (AMD EPYC).", "Our DFT code, r²SCAN single point, 62 runs: from 16 s (14 atoms, 192 k-points) to 55 s (28 atoms, 96 k-points) on 16 vCPUs (AMD EPYC), summing to 38 min.", "Our DFT code, r²SCAN DFPT permittivity and Born charges with their ground state (14 atoms, 80 k-points, further k-points of its own for the field's response): 33 s on 16 vCPUs (AMD EPYC).", "phonopy, phonon spectrum and thermal properties from given force constants (14 atoms): 4 s on 4 vCPUs (AMD EPYC).", "phonopy, phonon density of states from given force constants (14 atoms): 2 s on 4 vCPUs (AMD EPYC).", "Together these used 10 vCPU-hours."]}}